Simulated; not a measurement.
{"formula": "YAl3", "space_group": "P6_3/mmc", "property": "vacancy", "of": {"defect": "Al vacancy", "charge": 0}, "method": {"name": "r²SCAN supercell, relaxed in a fixed cell", "program": "dft", "known_error": "In 25 pure metals the vacancy's energy was 0.3 eV from the measured one on average and up to 1.1 eV off; no alloy or metallic compound was checked, and of magnetic compounds only two oxides, whose O vacancies were 0.3 and 0.9 eV too high."}, "notes": ["It is in a supercell of 48 atoms that repeats every 10.9 Å.", "Its cell was run without spin, so no moment was looked for.", "In the compound the chemical potential of Al is at most its element's, and wherever it is lower, the vacancy costs less by as much."], "structure": {"cell": {"a": 6.287, "c": 4.589}, "sites": [["Y", "2c", "1/3", "2/3", 0.25], ["Al", "6h", 0.8553, 0.7106, 0.25]], "relaxed_in": "r²SCAN", "starting_structure": "a calculated one from the Materials Project"}, "values": {"formation_energy_with_its_atom_put_in_its_element_eV": 1.71, "the_same_with_no_atom_moved_eV": 1.76, "element_as": "fcc Al (space group Fm-3m)", "change_of_net_moment_muB": null}, "ground_state": {"method": "r²SCAN", "program": "dft", "energy_above_hull_meV_per_atom": 0, "magnetic_order": "none"}, "notes_on_the_results": {"notes": ["Relaxing moves the nearest atoms: 6 Al by 0.03 Å inwards on average; 4 Y by 0.01 Å outwards on average.", "A learned potential (PET-OMat) gave DFT its first guess, and found no other low minimum by pushing the atoms around this vacancy."]}, "run_times": {"this_property": ["The learned potential PET-OMat, relaxations of a supercell with a vacancy (47 atoms, 1 defect position): 20 s on 16 vCPUs (Intel Xeon).", "r²SCAN relaxation in a fixed cell, 2 runs (16 k-points, 4 steps): 27 s (48 atoms) and 29 s (47 atoms) on 16 vCPUs (AMD EPYC).", "r²SCAN single point, 3 runs: from 18 s (47 atoms, 16 k-points) to 1.8 min (47 atoms, 196 k-points) on 16 vCPUs (AMD EPYC), summing to 2.5 min.", "r²SCAN single point (8 atoms, 96 k-points): 6 s on 4 vCPUs (AMD EPYC).", "Together these used 60 vCPU-minutes.", "Its runs, timed or not, include those on the perfect crystal, but not any shared ones behind its element's energy."]}}